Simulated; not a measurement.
{"material": "P6₃/mmc PtSb(10-11) on Fd-3m TiW(100) [bcc (100)]", "family": "joints between two conductors", "design": {"substrate": "TiW", "film": "PtSb", "fit": 1}, "method": "One abrupt interface between two stoichiometric slabs in vacuum, at 0 K, with the film strained to the substrate. Indices are on the axes of each space group's standard setting. Each crystal was relaxed beforehand in r²SCAN+rVV10 in VASP. The learned potential PET-MAD ranked its faces and endings, and with D3 chose the arrangement, and but for magnetic metals and some other magnets set the film's thinning and inner displacements and each slab's far face, which DFT holds as they are. r²SCAN+rVV10 in our DFT code (PAW, 480 eV, dipole correction) relaxed up to 6 Å on each side of the interface, and the same atoms of each slab alone, for up to three pairs of endings. The values are those of the pair with the highest work of separation less the cost of its two cuts, which is the potential's less what the bare slabs gain in DFT.", "check_against_measurements": {"summary": "The works were compared with published values for 30 pairs. The 6 pairs of solid elements, whose values rest on estimated surface energies, were 0.27 J/m² off (root mean square), but the 24 of a metal on a carbide, nitride or boride, mostly measured as liquid drops and then raised by 28% (the median by which the solid metals' calculated surface energies exceed their liquids' measured surface tensions), were 1.3 J/m² too high on average, and their differences hardly beat predicting none (1.15 against 1.26 J/m²). The work functions of 41 faces, nearly all of elements, were 0.31 eV off, and 0.11 eV too low on average. Works between other compounds, and the distance, are unchecked. About a fifth of the library was added after this comparison: most of its magnets, ordered alloys and semimetals, every crystal of over 24 atoms, and those with Pr, Nd or a noble gas.", "properties": {"work of separation": {"bar": "missed, with an error in a change of 1.18 J/m², against a bar of 0.45 and 1.44 for predicting no change", "least_change_taken_as_resolved": "1.45 J/m²"}, "contact potential": {"bar": "missed, with an error in a change of 0.41 eV, against a bar of 0.30 and 0.82 for predicting no change", "least_change_taken_as_resolved": "0.45 eV"}}}, "warnings": ["TiW is a small ordered cell, which stands for a crystal whose mixed atoms are usually disordered.", "Nothing tests how far the two crystals would react in time, or whether this interface could be grown. Other faces, endings or oxygen contents can give very different values."], "caution": "Some of these results are doubtful; see the notes after them.", "substrate": {"formula": "TiW", "space_group": "Fd-3m", "lattice_lengths_A": [6.341, 6.341, 6.341], "face": "(100)", "cells_in_the_ending": 1, "outer_planes_before_relaxing": "TiW, TiW at 1.6 Å", "on_the_relaxed_bare_face": "each element's outermost atom lies at a depth of 0.0 Å for Ti and 0.3 Å for W", "bare_work_function_eV": 3.84}, "film": {"formula": "PtSb", "space_group": "P6_3/mmc", "lattice_lengths_A": [4.16, 4.16, 5.52], "face": "(10-11)", "cells_in_the_ending": 1, "outer_planes_before_relaxing": "Pt, PtSb at 1.4 Å, Sb at 1.8 Å", "on_the_relaxed_bare_face": "each element's outermost atom lies at a depth of 0.0 Å for Pt and 0.9 Å for Sb", "note": "The lattice lengths are the unstrained crystal's, and the bare levels the strained film's.", "bare_work_function_eV": 4.99}, "fit": "3 cells of PtSb(10-11) on 4 of TiW(100), with [01-1-1] along [011], in 80.4 Å² and 112 atoms; the film is strained by +1.6% and −3.8% in the plane and +2.4% along its normal", "values": {"work_of_separation_J_per_m2": 4.05, "shortest_distance_across_A": 2.58, "contact_potential_eV": 1.15}, "standard_errors": {}, "definitions": {"work_of_separation_J_per_m2": "The energy to part the interface into two relaxed slabs, with the film still strained.", "shortest_distance_across_A": "The shortest distance between an atom of the substrate and one of the film.", "contact_potential_eV": "The film's work function less the substrate's, on the bare faces that join."}, "search": ["the learned potential PET-MAD, with D3's dispersion, relaxed 32 placings of 2 pairs of endings, and has a work of separation of 4.39 J/m² for this one", "TiW ends, before relaxing and in one cell of its face, in TiW, TiW at 1.6 Å", "PtSb ends, before relaxing and in one cell of its face, in Pt, PtSb at 1.4 Å, Sb at 1.8 Å", "TiW's indices are on its ordered cell's axes, and its (100) is the (100) face of its parent bcc"], "other_endings": [], "bonding": "shortest distance across 2.58 Å (Pt–Ti, the film's atom first); contacts within 1.17 times their covalent radii and 0.7 Å of both atoms' shortest: Pt–Ti 16.2 per nm² at 2.58–3.22 Å, Pt–W 12.4 per nm² at 2.63–2.98 Å, Sb–Ti 3.7 per nm² at 2.91–3.04 Å, Sb–W 3.7 per nm² at 2.97–3.14 Å", "structure": {"cell_A": [[8.968, 0.0, 0.0], [0.0, 8.968, 0.0], [0.0, 0.0, 38.4]], "symbols": "Ti W Ti W Ti W Ti W Ti W Ti W Ti W Ti W Ti W Ti W Ti W Ti W Ti W Ti W Ti W Ti W Ti W Ti W Ti W Ti W Ti W Ti W Ti W Ti W Ti W Ti W Ti W Ti W Ti W Ti W Ti W Ti W Sb Pt Sb Pt Sb Pt Sb Pt Sb Pt Sb Pt Sb Pt Sb Pt Sb Pt Sb Pt Sb Pt Sb Pt Sb Pt Sb Pt Sb Pt Sb Pt Sb Pt Sb Pt Sb Pt Sb Pt Sb Pt Sb Pt Sb Pt Sb Pt", "substrate_atoms": 64, "positions_from_the_learned_potential_A": [[2.25, 0.0, 7.58], [8.97, 2.24, 7.83], [2.24, 2.24, 9.16], [0.0, 8.97, 9.18], [8.96, 2.24, 10.75], [2.24, 8.97, 10.79], [0.0, 0.0, 12.35], [2.24, 2.24, 12.35], [2.24, 0.0, 13.93], [0.0, 2.25, 13.93], [2.24, 2.26, 15.54], [8.97, 0.01, 15.49], [8.96, 2.24, 17.07], [2.25, 0.01, 17.09], [8.92, 8.93, 18.63], [2.24, 2.19, 18.57], [2.25, 4.48, 7.58], [8.97, 6.73, 7.83], [2.24, 6.72, 9.16], [0.0, 4.48, 9.18], [8.96, 6.73, 10.75], [2.24, 4.48, 10.79], [0.0, 4.48, 12.35], [2.24, 6.73, 12.35], [2.24, 4.49, 13.93], [0.01, 6.72, 13.93], [2.26, 6.71, 15.56], [0.0, 4.48, 15.53], [0.03, 6.71, 17.06], [2.25, 4.49, 17.19], [8.79, 4.48, 18.71], [2.27, 6.8, 18.6], [6.73, 0.0, 7.58], [4.48, 2.24, 7.83], [6.73, 2.24, 9.16], [4.48, 8.97, 9.18], [4.48, 2.24, 10.75], [6.73, 8.97, 10.79], [4.48, 0.0, 12.35], [6.73, 2.24, 12.35], [6.72, 0.01, 13.91], [4.48, 2.25, 13.93], [6.72, 2.24, 15.51], [4.48, 0.01, 15.48], [4.47, 2.27, 17.09], [6.71, 0.01, 17.03], [4.47, 0.19, 18.79], [6.67, 2.18, 18.57], [6.73, 4.48, 7.58], [4.48, 6.73, 7.83], [6.73, 6.72, 9.16], [4.48, 4.48, 9.18], [4.48, 6.73, 10.75], [6.73, 4.48, 10.79], [4.48, 4.48, 12.35], [6.73, 6.73, 12.35], [6.72, 4.49, 13.92], [4.48, 6.72, 13.93], [6.72, 6.74, 15.5], [4.47, 4.5, 15.52], [4.48, 6.75, 17.09], [6.7, 4.5, 17.08], [4.6, 4.42, 18.86], [6.77, 6.78, 18.48], [5.6, 1.09, 30.82], [2.87, 0.82, 30.39], [3.27, 3.42, 30.41], [4.59, 8.08, 29.11], [2.94, 0.77, 27.75], [3.21, 3.49, 27.58], [6.46, 0.23, 27.36], [4.81, 1.89, 26.02], [3.16, 3.54, 24.76], [6.46, 0.23, 24.54], [3.78, 8.95, 24.26], [2.08, 1.72, 23.06], [6.41, 0.39, 21.14], [3.71, 0.02, 21.43], [3.89, 2.69, 21.13], [4.59, 6.84, 19.92], [8.59, 4.08, 30.82], [5.86, 3.81, 30.39], [6.25, 6.41, 30.41], [7.58, 2.1, 29.11], [5.93, 3.76, 27.75], [6.2, 6.48, 27.58], [0.48, 3.22, 27.36], [7.8, 4.88, 26.02], [6.16, 6.54, 24.69], [0.44, 3.21, 24.64], [6.68, 2.92, 24.2], [4.99, 4.65, 22.99], [0.29, 3.74, 22.03], [6.6, 3.11, 21.24], [6.74, 5.8, 21.23], [8.96, 2.16, 19.95], [2.61, 7.07, 30.82], [8.85, 6.8, 30.39], [0.28, 0.43, 30.41], [1.6, 5.09, 29.11], [8.92, 6.75, 27.75], [0.22, 0.5, 27.58], [3.47, 6.21, 27.36], [1.83, 7.87, 26.02], [0.16, 0.51, 24.68], [3.44, 6.22, 24.61], [0.6, 6.1, 24.24], [7.99, 7.74, 22.7], [2.99, 6.27, 21.92], [0.06, 6.71, 20.02], [1.02, 8.95, 21.28], [2.02, 4.5, 20.14]], "relaxed_positions_A": [[2.25, 0.0, 7.58], [8.97, 2.24, 7.83], [2.24, 2.24, 9.16], [0.0, 8.97, 9.18], [8.96, 2.24, 10.75], [2.24, 8.97, 10.79], [0.0, 0.0, 12.35], [2.24, 2.24, 12.35], [2.26, 0.01, 13.92], [0.01, 2.24, 13.91], [2.24, 2.26, 15.58], [8.98, -0.01, 15.48], [8.98, 2.22, 17.09], [2.27, -0.01, 17.08], [8.95, 8.9, 18.63], [2.27, 2.19, 18.58], [2.25, 4.48, 7.58], [8.97, 6.73, 7.83], [2.24, 6.72, 9.16], [0.0, 4.48, 9.18], [8.96, 6.73, 10.75], [2.24, 4.48, 10.79], [0.0, 4.48, 12.35], [2.24, 6.73, 12.35], [2.25, 4.47, 13.93], [0.01, 6.71, 13.89], [2.26, 6.7, 15.57], [0.02, 4.47, 15.53], [0.05, 6.7, 17.05], [2.26, 4.48, 17.18], [8.81, 4.46, 18.73], [2.28, 6.78, 18.58], [6.73, 0.0, 7.58], [4.48, 2.24, 7.83], [6.73, 2.24, 9.16], [4.48, 8.97, 9.18], [4.48, 2.24, 10.75], [6.73, 8.97, 10.79], [4.48, 0.0, 12.35], [6.73, 2.24, 12.35], [6.73, 0.0, 13.9], [4.48, 2.24, 13.92], [6.74, 2.23, 15.53], [4.5, -0.0, 15.5], [4.48, 2.26, 17.1], [6.73, -0.02, 17.03], [4.48, 0.18, 18.82], [6.71, 2.19, 18.56], [6.73, 4.48, 7.58], [4.48, 6.73, 7.83], [6.73, 6.72, 9.16], [4.48, 4.48, 9.18], [4.48, 6.73, 10.75], [6.73, 4.48, 10.79], [4.48, 4.48, 12.35], [6.73, 6.73, 12.35], [6.72, 4.47, 13.91], [4.49, 6.72, 13.92], [6.74, 6.72, 15.51], [4.48, 4.48, 15.54], [4.49, 6.74, 17.08], [6.72, 4.47, 17.06], [4.65, 4.35, 18.87], [6.79, 6.74, 18.46], [5.56, 1.13, 30.91], [2.83, 0.85, 30.47], [3.22, 3.45, 30.49], [4.55, 8.12, 29.19], [2.9, 0.81, 27.83], [3.17, 3.52, 27.66], [6.42, 0.27, 27.45], [4.77, 1.92, 26.1], [3.1, 3.59, 24.84], [6.39, 0.28, 24.58], [3.71, 9.01, 24.32], [2.05, 1.78, 23.09], [6.4, 0.47, 21.16], [3.67, 0.09, 21.39], [3.88, 2.75, 21.21], [4.59, 6.8, 19.91], [8.55, 4.11, 30.91], [5.82, 3.84, 30.47], [6.21, 6.44, 30.49], [7.54, 2.14, 29.19], [5.88, 3.8, 27.83], [6.16, 6.51, 27.66], [0.44, 3.26, 27.45], [7.76, 4.91, 26.1], [6.06, 6.58, 24.79], [0.38, 3.28, 24.67], [6.62, 2.97, 24.3], [4.96, 4.65, 23.07], [0.25, 3.78, 22.04], [6.56, 3.19, 21.19], [6.71, 5.88, 21.3], [8.95, 2.14, 19.98], [2.57, 7.1, 30.91], [8.81, 6.83, 30.47], [0.24, 0.46, 30.49], [1.56, 5.13, 29.19], [8.87, 6.79, 27.83], [0.18, 0.53, 27.66], [3.43, 6.25, 27.45], [1.78, 7.9, 26.1], [0.1, 0.57, 24.77], [3.32, 6.28, 24.61], [0.51, 6.17, 24.35], [7.94, 7.8, 22.79], [3.0, 6.34, 21.94], [0.08, 6.68, 20.01], [0.97, 8.94, 21.37], [2.07, 4.52, 20.15]], "largest_force_eV_per_A": 0.031}, "notes_on_the_results": {"warnings": ["The joined cell has rearranged, moving an atom of Pt in PtSb by 1.6 Å, and another search could end elsewhere."]}, "run_times": ["structure search with the learned potential PET-MAD and D3 (112 atoms): 296 s on 16 vCPUs (AMD EPYC).", "r²SCAN+rVV10 relaxation of a slab in our DFT code, 3 runs (48 to 112 atoms): 67 to 212 s each on 16 vCPUs (AMD EPYC, Intel Xeon).", "r²SCAN+rVV10 single point of a slab in our DFT code, 3 runs (48 to 112 atoms): 35 to 242 s each on 16 vCPUs (AMD EPYC)."]}